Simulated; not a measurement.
{"formula": "Mg5AgIn6", "space_group": "Immm", "property": "relaxed structure and formation energy", "method": {"name": "r²SCAN", "program": "dft", "known_error": "On alloys and other crystals with few anions or none in our tests, it missed measured formation enthalpies by 0.05 eV per atom and volumes by 1.5% on average. Its competing phases and elements may have used any of our builds. Put on one zero, their energies agreed within 0.13 meV per atom in nine of ten, but about one magnetic run in fifty ended in another state."}, "notes": ["A learned potential took the relaxation's first steps, and DFT finished it. No distortion of lower symmetry was looked for, except any that an order of spins or orbitals brings, so the crystal may be unstable against one.", "The hull is built from a list of measured and predicted phases of these elements, in the same method. Most of those were relaxed by a learned potential and then loosely by DFT, which in a few left the potential's cell as it was.", "In our tests the cohesive energies of 22 transition metals missed by 0.4 eV per atom on average, and a compound carries its elements' errors in proportion.", "The states at the Fermi level are averaged over about 0.1 eV.", "A label such as Mg1 counts that element's sites, in the structure's order.", "The formation energy is relative to hcp Mg, fcc Ag and tetragonal In.", "Our list of phases has no other structure of this formula, so none was compared."], "structure": {"cell": {"a": 4.497, "b": 8.801, "c": 13.484}, "sites": [["Mg", "2a", 0, 0, 0], ["Mg", "4i", 0, 0, 0.3439], ["Mg", "4j", 0.5, 0, 0.1693], ["Ag", "2d", 0.5, 0, 0.5], ["In", "4h", 0, 0.2545, 0.5], ["In", "8l", 0, 0.2492, 0.1659]], "relaxed_in": "r²SCAN", "before_relaxation": {"source": "a calculated one from the Alexandria database", "space_group": "Immm", "cell": {"a": 4.579, "b": 8.787, "c": 13.698}, "sites": [["Mg", "2a", 0, 0, 0], ["Mg", "4i", 0, 0, 0.343], ["Mg", "4j", 0.5, 0, 0.1693], ["Ag", "2d", 0.5, 0, 0.5], ["In", "4h", 0, 0.2539, 0.5], ["In", "8l", 0, 0.2502, 0.1655]]}}, "values": {"formation_energy_eV_per_atom": -0.114, "energy_above_hull_meV_per_atom": 20, "cohesive_energy_eV_per_atom": 2.27, "band_gap_eV": 0.0, "states_at_fermi_level_per_eV_per_atom": 0.36, "unenhanced_sommerfeld_coefficient_mJ_per_K2_per_mol_of_atoms": 0.84, "density_g_per_cm3": 5.72, "volume_Å3_per_atom": 22.23, "magnetic_order": "none", "dimensions_of_bonding": 3, "is_polar": false, "nearest_neighbours_Å": {"Mg–In": 3.07, "Mg–Ag": 3.08}, "neighbours": {"Mg1": "8 In (4 at 3.12 and 4 at 3.13 Å) and 4 Mg at 3.20 Å [cuboctahedron]", "Mg2": "8 In (2 at 3.07, 4 at 3.15 and 2 at 3.25 Å), 2 Ag at 3.08 Å and 2 Mg at 3.26 Å [cuboctahedron]", "Mg3": "8 In (2 at 3.13 and 6 at 3.14 Å) and 4 Mg (2 at 3.20 and 2 at 3.26 Å) [cuboctahedron]", "Ag": "4 Mg at 3.08 Å and 8 In (4 at 3.14 and 4 at 3.17 Å) [cuboctahedron]", "In1": "6 Mg (2 at 3.07, 2 at 3.12 and 2 at 3.14 Å), 4 In at 3.17 Å and 2 Ag at 3.17 Å [cuboctahedron]", "In2": "7 Mg at 3.13 to 3.25 Å, 1 Ag at 3.14 Å and 4 In (2 at 3.17 and 2 at 3.19 Å) [cuboctahedron]"}, "lowest_mixture_of_other_formulas": [{"formula": "Mg3In4", "space_group": "Cmmm", "share_of_atoms": 0.583, "formation_energy_eV_per_atom": -0.123, "structure_is_by_analogy": true}, {"formula": "MgAgIn", "space_group": "P-62m", "share_of_atoms": 0.25, "formation_energy_eV_per_atom": -0.159, "structure_is_from": "Alexandria"}, {"formula": "MgIn", "space_group": "P4/mmm", "share_of_atoms": 0.167, "formation_energy_eV_per_atom": -0.136, "structure_is_from": "the Materials Project"}], "energy_above_that_mixture_meV_per_atom": 20}, "notes_on_the_results": {"notes": ["The relaxed crystal is itself among the listed phases, one from Alexandria.", "No moments survive from a start with parallel spins."]}, "run_times": {"relaxation_and_ground_state": ["The learned potential PET-MAD, first guess at the structure, which DFT may not use (12 atoms): 10 s on 4 vCPUs (AMD EPYC).", "r²SCAN single point, 4 runs (12 atoms): from 10 s (135 k-points, light settings) to 23 s (324 k-points) on 4 vCPUs (AMD EPYC), summing to 65 s.", "r²SCAN relaxation, 2 runs (12 atoms): 12 s (144 k-points, 5 steps) and 15 s (324 k-points, 4 steps) on 16 vCPUs (AMD EPYC).", "r²SCAN single point with band energies (12 atoms, 189 k-points, bands at 135 k-points): 16 s on 16 vCPUs (AMD EPYC).", "Together these used 16 vCPU-minutes."]}}